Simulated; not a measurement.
{"property": "energy of a planar fault", "host": "Si", "host_structure": "diamond-cubic", "fault": "intrinsic stacking fault on (1 1 1)", "condition": "−2% of biaxial strain", "series": ["The intrinsic stacking fault on (1 1 1) in diamond-cubic Si, by biaxial strain"], "definition": "The energy is the excess over the perfect crystal, for each unit of the fault's area. The strain lies in the fault's plane, and the crystal is free along the normal.", "method": "r²SCAN, with plane waves and PAW, in a periodic cell of 28 atoms with no vacuum, and one fault in its 44 Å. The stacking defines the structure, so none was searched for. The atoms and the cell relaxed along the normal, keeping the threefold symmetry. The plane waves faded out smoothly about a cutoff of 300 eV, with Gaussian smearing of 0.01 eV, and energies are taken to zero width. It was relaxed on 7×7×1 k-points, and its energy is on 12×12×1. The DFT code's search for lower electronic states ran on each final structure, and included magnetic ones. HSE06, PBEsol and LDA repeated it as single points on r²SCAN's structures, at 300, 300 and 300 eV. The structures were scaled by 0.998 for PBEsol and 0.992 for LDA, which brings the pure host to that functional's own volume. HSE06 took the coarser mesh, and its energies add r²SCAN's change from that to the finer one. TASK gave band edges alone. There is no spin–orbit coupling, and no vibration or temperature. Neighbours are listed out to 2.88 Å, or to 1.22 times the nearest one's distance if that is more.", "known_errors": "Against measured intrinsic, I2 and single Shockley faults in 20 semiconductors, the median error was 10% (6 mJ/m²) in r²SCAN, 11% in HSE06, 18% in PBEsol and 29% in LDA. r²SCAN missed by a factor of 1.7 to 4.6 in ZnO, where it was low, and in GaN, InN, BeO, ZnS and ZnSe, where it was high. Other stackings' energies weren't checked. Cells half as long again moved 14 faults' energies by 1.2 mJ/m² (0.5%) on average, and at most by 9 (2.5%). The effect of strain or of carriers hasn't been checked against measurements.", "fault_energy_mJ_per_m2": {"r2SCAN": 29.0, "HSE06": 29.3, "PBEsol": 10.2, "LDA": 10.6}, "agreement": "The methods agree on the sign. They span 19.1, or 97% of their mean size.", "band_edges": {"about": "These are one-electron levels of the repeated cell, with no exciton. Each shift is from the perfect crystal's edge, aligned by the atoms' potentials midway between faults, and a narrowing over the gap means that the bands overlap. r²SCAN looked for the edges at the crystal's valleys and along lines of the plane's zone, and the other functionals took its best k-points, which are in the cell's first two reciprocal vectors. A share is a level's within 4 Å of a fault's middle, where 21% of the atoms lie. A level that the fault binds weakly or repels depends on the faults' spacing. A shift away from the gap comes from the repetition, and a lone fault has none. Against 12 measured falls of an exciton's energy at stacking faults, HSE06's narrowing had a median error of 23% (0.03 eV). It was within 15% for six of seven faults in 4H-SiC and 78% too large for the (4,1) fault, and 31 to 52% too small in GaN, ZnO and GaAs. Other boundaries' levels weren't checked. Cells half as long again moved five narrowings by 0.02 eV (14%) on average, and more than doubled 3C-SiC's, which is polar.", "HSE06": {"perfect_gap_eV": 0.95, "narrowing_eV": 0.022, "last_filled_level": {"shift_eV": 0.067, "share_near_a_fault": 0.61, "k_in_the_plane": [0.0, 0.0]}, "first_empty_level": {"shift_eV": 0.046, "share_near_a_fault": 0.1, "k_in_the_plane": [0.417, 0.0]}}, "r2SCAN": {"perfect_gap_eV": 0.583, "narrowing_eV": 0.016, "last_filled_level": {"shift_eV": 0.062, "share_near_a_fault": 0.59, "k_in_the_plane": [0.0, 0.0]}, "first_empty_level": {"shift_eV": 0.046, "share_near_a_fault": 0.1, "k_in_the_plane": [0.417, 0.0]}}, "TASK": {"perfect_gap_eV": 0.805, "narrowing_eV": 0.01, "last_filled_level": {"shift_eV": 0.062, "share_near_a_fault": 0.56, "k_in_the_plane": [0.0, 0.0]}, "first_empty_level": {"shift_eV": 0.052, "share_near_a_fault": 0.08, "k_in_the_plane": [0.417, 0.0]}}, "agreement_on_the_narrowing": "A method is within 0.01 of zero, so the sign is unsure. They span 0.012, or 75% of their mean size."}, "at_the_fault_r2SCAN": {"energy_for_each_cell_of_the_plane_meV": 22.3, "area_of_that_cell_ang2": 12.33, "on_the_coarser_mesh_mJ_per_m2": 30.7, "expansion_along_the_normal_ang": 0.026, "layers_by_cubic_or_hexagonal_stacking": "cccccchhcccccc", "nearest_inequivalent_atoms": [{"element": "Si", "height_ang": -3.6, "stacking": "cubic", "neighbours_ang": "3 Si at 2.327, 1 Si at 2.353", "bader_charge_e": 0.01}, {"element": "Si", "height_ang": -2.78, "stacking": "hexagonal", "neighbours_ang": "3 Si at 2.327, 1 Si at 2.367", "bader_charge_e": -0.01}, {"element": "Si", "height_ang": -0.41, "stacking": "hexagonal", "neighbours_ang": "3 Si at 2.328, 1 Si at 2.367", "bader_charge_e": -0.01}]}, "perfect_crystal_r2SCAN": {"space_group": "Fd-3m (227)", "unstrained_cell_to_which_the_indices_refer": {"a_ang": 5.444, "b_ang": 5.444, "c_ang": 5.444, "alpha": 90.0, "beta": 90.0, "gamma": 90.0}, "bulk_modulus_at_fixed_shape_and_sites_GPa": 97, "unstrained_gap_eV": 0.77, "stress_xx_yy_zz_GPa_tension_positive": [-4.9, -4.9, 0.0], "atoms": [{"element": "Si", "neighbours_ang": "3 Si at 2.326, 1 Si at 2.354", "bader_charge_e": 0.0}]}, "structure_r2SCAN": {"space_group": "P-3m1 (164)", "cell_ang": [[3.773, 0.0, 0.0], [1.886, 3.267, 0.0], [0.0, 0.0, 44.42]], "atoms_ang": ["Si 0.000 0.000 -0.013", "Si 0.000 0.000 2.341", "Si 3.773 2.178 3.158", "Si 3.773 2.178 5.512", "Si 1.886 1.089 6.328", "Si 1.886 1.089 8.683", "Si 0.000 0.000 9.499", "Si 0.000 0.000 11.853", "Si 3.773 2.178 12.670", "Si 3.773 2.178 15.024", "Si 1.886 1.089 15.840", "Si 1.886 1.089 18.192", "Si 0.000 0.000 19.011", "Si 0.000 0.000 21.378", "Si 1.886 1.089 22.199", "Si 1.886 1.089 24.566", "Si 0.000 0.000 25.385", "Si 0.000 0.000 27.738", "Si 3.773 2.178 28.553", "Si 3.773 2.178 30.908", "Si 1.886 1.089 31.724", "Si 1.886 1.089 34.078", "Si 0.000 0.000 34.895", "Si 0.000 0.000 37.249", "Si 3.773 2.178 38.065", "Si 3.773 2.178 40.420", "Si 1.886 1.089 41.236", "Si 1.886 1.089 43.590"]}, "run_times": ["r²SCAN relaxation of the perfect crystal, in the DFT code (2 atoms): 6 s on 8 vCPUs (AMD EPYC).", "r²SCAN relaxation of a fault, with single points of it and of the perfect crystal, in the DFT code (28 atoms): 54 s on 16 vCPUs (AMD EPYC).", "HSE06 single points on r²SCAN's structures, in the DFT code (28 atoms): 15 s on one H100.", "PBEsol search for the perfect crystal's volume, in the DFT code (2 atoms): 4 s on 8 vCPUs (AMD EPYC).", "PBEsol single points on r²SCAN's structures, in the DFT code (28 atoms): 26 s on 16 vCPUs (AMD EPYC).", "LDA search for the perfect crystal's volume, in the DFT code (2 atoms): 4 s on 8 vCPUs (AMD EPYC).", "LDA single points on r²SCAN's structures, in the DFT code (28 atoms): 25 s on 16 vCPUs (AMD EPYC).", "TASK single points on r²SCAN's structures, in the DFT code (28 atoms): 87 s on 16 vCPUs (AMD EPYC)."]}